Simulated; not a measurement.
{"formula": "BiCuF6", "space_group": "Fm-3m", "property": "effective masses", "method": {"name": "r²SCAN without spin–orbit coupling or phonons, as the bare bands' conductivity masses, averaged over each edge's carriers at 300 K", "program": "The DFT code and BoltzTraP2 26.3.1", "known_error": "We have no test on magnets or on bands as narrow as its electrons', whose masses depend strongly on the functional, and whose real carriers often hop as small polarons."}, "notes": ["The distance to the next band is the least at one k-point, among the states within 0.1 eV of the edge.", "The masses are averaged over magnetic domains.", "Spin–orbit coupling on its heavy atoms can change the masses markedly.", "The moments are held in their order, which a real crystal may have lost at 300 K. Another order, even of nearly the same energy, can halve or double a heavy mass.", "The remaining notes are on the crystal's structure and ground state.", "r²SCAN can choose the wrong magnetic order, or give one to a crystal that really has none."], "caution": "Some of these results are doubtful; see the notes after them.", "structure": {"cell": {"a": 8.218}, "sites": [["Bi", "4a", 0, 0, 0], ["Cu", "4b", 0.5, 0.5, 0.5], ["F", "24e", 0.2689, 0, 0]], "relaxed_in": "r²SCAN", "starting_structure": "a calculated one from the Open Quantum Materials Database"}, "values": {"electron_mass_mₑ": 4.3, "electron_density_of_states_mass_mₑ": 15, "effective_density_of_conduction_states_at_300_K_per_cm3": 1.5e+21, "distance_to_the_next_conduction_band_of_its_spin_eV": 0.0, "hole_mass_mₑ": 0.37, "hole_density_of_states_mass_mₑ": 0.83, "effective_density_of_valence_states_at_300_K_per_cm3": 1.9e+19, "distance_to_the_next_valence_band_of_its_spin_eV": 1.46}, "ground_state": {"method": "r²SCAN", "program": "dft", "energy_above_hull_meV_per_atom": 44, "magnetic_order": "antiferromagnetic"}, "notes_on_the_results": {"notes": ["Two bands of one spin meet at the conduction bottom.", "The gap of these bands, 0.60 eV, is well under HSE06's, 1.71, but HSE06 can overstate the gaps of such compounds, so either may be the nearer.", "The magnetic cell is twice as large as the crystal's primitive cell. That folds the bands, so the next band can be the same one, brought from another wavevector.", "The remaining notes are on the crystal's structure and ground state.", "In its magnetic order, a distortion strains the crystal by up to 0.3%, which is averaged out in the structure that is given.", "Without a U, the gap in r²SCAN of a compound with moments on an open d shell can be several times too narrow."]}, "run_times": {"this_property": ["r²SCAN single point with band energies, 7 runs (16 atoms, 196 k-points, spin-polarised): from 9 s (bands at 1 k-point) to 43 s (bands at 320 k-points) on 16 vCPUs (AMD EPYC), summing to 3.1 min.", "BoltzTraP2, band interpolation and Boltzmann transport (16 atoms, 6 bands, 518 irreducible k-points): 13 s on 4 vCPUs (Intel Xeon).", "Together these used 50 vCPU-minutes."]}}